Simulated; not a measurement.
{"formula": "TiV3C", "space_group": "Pnma", "property": "relaxed structure and formation energy", "method": {"name": "r²SCAN", "program": "dft", "known_error": "On alloys and other crystals with few anions or none in our tests, it missed measured formation enthalpies by 0.05 eV per atom and volumes by 1.5% on average. Its competing phases and elements may have used any of our builds. Put on one zero, their energies agreed within 0.13 meV per atom in nine of ten, but about one magnetic run in fifty ended in another state."}, "notes": ["A learned potential took the relaxation's first steps, and DFT finished it. No distortion of lower symmetry was looked for, except any that an order of spins or orbitals brings, so the crystal may be unstable against one.", "The hull is built from a list of measured and predicted phases of these elements, in the same method. Most of those were relaxed by a learned potential and then loosely by DFT, which in a few left the potential's cell as it was.", "In our tests the cohesive energies of 22 transition metals missed by 0.4 eV per atom on average, and a compound carries its elements' errors in proportion.", "The states at the Fermi level are averaged over about 0.1 eV.", "A label such as V1 counts that element's sites, in the structure's order.", "The formation energy is relative to ω-Ti (lower in r²SCAN than its usual form), bcc V and graphite.", "Our list of phases has no other structure of this formula, so none was compared."], "structure": {"cell": {"a": 7.647, "b": 3.038, "c": 10.35}, "sites": [["Ti", "4c", 0.1785, 0.25, 0.0224], ["V", "4c", 0.0524, 0.25, 0.42], ["V", "4c", 0.3464, 0.25, 0.2815], ["V", "4c", 0.4013, 0.25, 0.7299], ["C", "4c", 0.1397, 0.25, 0.6302]], "relaxed_in": "r²SCAN", "before_relaxation": {"source": "a calculated one from the Alexandria database", "space_group": "Pnma", "cell": {"a": 7.697, "b": 3.054, "c": 10.384}, "sites": [["Ti", "4c", 0.1791, 0.25, 0.0226], ["V", "4c", 0.0522, 0.25, 0.4195], ["V", "4c", 0.346, 0.25, 0.2819], ["V", "4c", 0.4014, 0.25, 0.7289], ["C", "4c", 0.1396, 0.25, 0.6307]]}}, "values": {"formation_energy_eV_per_atom": -0.335, "energy_above_hull_meV_per_atom": 83, "cohesive_energy_eV_per_atom": 5.6, "band_gap_eV": 0.0, "states_at_fermi_level_per_eV_per_atom": 0.68, "unenhanced_sommerfeld_coefficient_mJ_per_K2_per_mol_of_atoms": 1.59, "density_g_per_cm3": 5.88, "volume_Å3_per_atom": 12.02, "magnetic_order": "none", "dimensions_of_bonding": 3, "is_polar": false, "nearest_neighbours_Å": {"V–C": 2.18, "Ti–C": 2.34}, "neighbours": {"Ti": "2 C at 2.34 Å (81° apart), 10 V at 2.70 to 3.36 Å and 4 Ti (2 at 3.04 and 2 at 3.16 Å)", "V1": "3 C (2 at 2.18 and 1 at 2.28 Å), 8 V (6 at 2.39 to 2.67 and 2 at 3.04 Å) and 3 Ti (2 at 2.77 and 1 at 2.92 Å)", "V2": "2 C at 2.18 Å (88° apart), 8 V (6 at 2.46 to 2.67 and 2 at 3.04 Å) and 4 Ti (2 at 2.93, 1 at 2.97 and 1 at 3.25 Å)", "V3": "2 C at 2.25 and 2.33 Å, 8 V (6 at 2.46 to 2.51 and 2 at 3.04 Å) and 3 Ti (2 at 2.70 and 1 at 3.36 Å)", "C": "7 V at 2.18 to 2.33 Å and 2 Ti at 2.34 Å"}, "lowest_mixture_of_other_formulas": [{"formula": "V", "share_of_atoms": 0.533}, {"formula": "Ti6C5", "space_group": "C2/m", "share_of_atoms": 0.367, "formation_energy_eV_per_atom": -0.984, "structure_is_from": "Alexandria"}, {"formula": "V2C", "space_group": "Pnma", "share_of_atoms": 0.1, "formation_energy_eV_per_atom": -0.572, "structure_is_by_analogy": true}], "energy_above_that_mixture_meV_per_atom": 83}, "notes_on_the_results": {"notes": ["Through its 3 C, V1 shares edges with 3 V, and corners with 12 V (V–C–V 68 to 135°). Through its 2 C, V2 shares an edge with 1 V, and corners with 10 V (V–C–V 66 to 134°). Through its 2 C, V3 shares corners with 12 V (V–C–V 66 to 135°). That count leaves out Ti.", "The V₂C in the mixture lies 9 meV per atom below a measured form, which is in space group Pbcn (COD 1533881).", "No lower state came from starting with parallel or opposed spins."]}, "run_times": {"relaxation_and_ground_state": ["The learned potential PET-OMat, first guess at the structure, which DFT may not use (20 atoms): 12 s on 4 vCPUs (AMD EPYC).", "r²SCAN single point, 18 runs: from 14 s (20 atoms, 144 k-points, light settings) to 1.7 min (40 atoms, 72 k-points, spin-polarised, light settings) on 4 vCPUs, summing to 16 min.", "r²SCAN single point, 2 runs (spin-polarised, light settings): 13 s (20 atoms, 144 k-points) and 38 s (40 atoms, 72 k-points) on 16 vCPUs.", "r²SCAN relaxation (20 atoms, 168 k-points, 6 steps): 37 s on 4 vCPUs (AMD EPYC 9R45).", "r²SCAN single point with band energies (20 atoms, 180 k-points, bands at 192 k-points): 53 s on 4 vCPUs (Intel Xeon 6975P-C).", "Together these used 84 vCPU-minutes."]}}